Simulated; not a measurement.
{"material": "amorphous Ge₃₀Te₅₇Se₁₃", "nominal_atomic_percent": {"Ge": 30.0, "Se": 13.0, "Te": 57.0}, "how_its_cells_were_made": "A learned potential (a NEP) cooled 6 melts of about 100 atoms (starting temperature 1200 K) at 0.7 K/ps, under 0.3 GPa, and another, PET-MAD, annealed them. VASP, in r²SCAN+rVV10 without spin, then relaxed each glass's atoms and volume at 0 K. The melts were cooled under a load, which was chosen to bring six trial glasses near their measured densities. So fast a quench leaves more disorder than a real glass has, and the composition may really crystallise or unmix.", "cells": 6, "density": {"method": "The volume that VASP's r²SCAN+rVV10 gave after the learned potential's quench.", "known_error": "It was about 4% under the measured density in 32 chalcogenide glasses and films.", "g_per_cm3": 5.23}, "thermal_conductivity": {"method": "Calculated by the harmonic theory of Allen and Feldman, in r²SCAN+rVV10 without spin, by our plane-wave PAW DFT code. That relaxed each cell's atoms again at its volume, to 0.003 eV/Å, and found its force constants by perturbation theory, at 300 eV and Γ. They were interpolated to 4×4×4 wavevectors, with the long-ranged forces of the Born charges. Those forces are left out in cells 1, 2 and 5, where the filled and empty levels at that k-point, which may be a defect's, lie within 0.5 eV, and the levels there are smeared by 0.05 eV. A mode's diffusivity sums its couplings to the others by the heat flux, and we gave that sum's delta function a Gaussian's standard deviation of 0.3 meV, which is four spacings of the lower half of the modes. The modes have Bose–Einstein statistics, and the structure is frozen at every temperature. Anharmonicity, the long free paths of sound waves, any electrons' heat and a film's interfaces are left out.", "known_error": "It usually reads low, and it failed its check on changes. For about 35 chalcogenide glasses and films at room temperature, it gave a median of about 0.75 of the measured value, and 0.6 to 1.15 for eight in ten. Most bulk selenides read about 0.7, as did Ge₂Sb₂Te₅, the best-measured film, while one laboratory's films and two Te-rich glasses mostly read high. It followed the changes among bulk Ge–Ga–Se glasses, but among like tellurides it did worse than assuming none. Other temperatures are unchecked, and many such glasses soften or crystallise below 600 K.", "numerical_tests": "In tests on about ten chalcogenide cells, another k-point moved the value at 300 K by up to 4%, and the recommended 500 eV by about 1% at most. Leaving out the Born charges' forces lowered it by 2 to 6%. VASP's force constants, with our own sum, gave 7% more in one cell. Twice the atoms moved GeSe₂'s by −1 ± 3%.", "at_300_k_w_per_m_k": 0.133, "its_standard_error_over_the_cells": 0.002, "by_cell_at_300_k_w_per_m_k": {"1": 0.138, "2": 0.14, "3": 0.129, "4": 0.13, "5": 0.124, "6": 0.135}, "thermal_diffusivity_at_300_k_mm2_per_s": 0.11, "by_temperature_w_per_m_k": {"100 K": 0.125, "150 K": 0.13, "200 K": 0.131, "250 K": 0.132, "300 K": 0.133, "400 K": 0.133, "500 K": 0.133, "600 K": 0.134}}, "minimum_thermal_conductivity": {"method": "Cahill and Pohl's formula, for comparison, with the speeds of sound from Voigt's averages of VASP's r²SCAN+rVV10 elastic constants. For those a learned potential proposed how the ions follow a strain.", "known_error": "It reads high. For about 35 chalcogenides, the value at 300 K was a median 1.3 times the measured one, and 1.1 to 2.1 for eight in ten. Such cells' Young's moduli average about 14% under the measured ones, so the speeds are probably a little low.", "longitudinal_and_transverse_speeds_km_per_s": [2.26, 1.24], "at_300_k_w_per_m_k": 0.25, "at_high_temperature_w_per_m_k": 0.25}, "thermodynamics": {"method": "Our harmonic sums over the same r²SCAN+rVV10 modes of our DFT code, at constant volume.", "known_error": "They weren't checked against measurements. They leave out anharmonicity, expansion, the glass transition and the configurational entropy.", "heat_capacity_j_per_g_k": {"100 K": 0.184, "150 K": 0.209, "200 K": 0.221, "250 K": 0.227, "300 K": 0.23, "400 K": 0.233, "500 K": 0.235, "600 K": 0.236}, "vibrational_entropy_at_300_k_j_per_k_and_mole_of_atoms": 46.2, "zero_point_energy_mev_per_atom": 21.4}, "vibrations": {"method": "Our sums over the same harmonic r²SCAN+rVV10 modes and Allen–Feldman diffusivities of our DFT code, with the cells pooled. A participation ratio is 1 where all atoms share a mode's energy equally.", "known_error": "They weren't checked against measurements. In four cells of various glasses, VASP's wavenumbers agreed within about 5 cm⁻¹ (root mean square). So small a cell describes the lowest band poorly, and overstates a localised mode's participation ratio.", "columns": ["per cent of the modes", "their mean diffusivity in mm²/s", "per cent of the conductivity at 300 K", "their mean participation ratio at Γ", "per cent of the infrared intensity at Γ, by the Born charges of cells 3, 4 and 6"], "by_wavenumber_per_cm": {"0 to 20": [3.2, 0.472, 14.3, 0.33, 0.7], "20 to 40": [11.0, 0.264, 27.1, 0.44, 2.2], "40 to 60": [14.4, 0.187, 25.1, 0.46, 5.6], "60 to 80": [15.1, 0.13, 18.3, 0.45, 7.1], "80 to 100": [10.5, 0.085, 8.2, 0.36, 6.9], "100 to 120": [5.1, 0.034, 1.6, 0.17, 6.8], "120 to 140": [5.8, 0.022, 1.2, 0.15, 6.2], "140 to 160": [6.8, 0.023, 1.4, 0.13, 8.8], "160 to 180": [4.9, 0.011, 0.5, 0.08, 6.4], "180 to 200": [5.0, 0.01, 0.5, 0.07, 9.7], "200 to 220": [5.6, 0.015, 0.7, 0.08, 11.6], "220 to 240": [5.9, 0.016, 0.8, 0.09, 14.1], "240 to 260": [3.3, 0.007, 0.2, 0.06, 8.2], "260 to 280": [2.3, 0.004, 0.1, 0.04, 3.6], "280 to 300": [1.0, 0.001, 0.0, 0.03, 1.9], "300 to 320": [0.1, 0.0, 0.0, 0.02, 0.3]}}, "dielectric_response": {"method": "Perturbation theory in r²SCAN+rVV10 by our DFT code, on one shifted k-point, with the ions' part from the harmonic modes at Γ. One soft mode can dominate that part in a cell, so these are medians over cells 3, 4 and 6.", "known_error": "These weren't checked against measurements, and defect levels in a quenched cell's gap can inflate them. In 99 chalcogenide cells the electronic constant was a median 6% above that of a method in VASP, and the static one 9%. In cells 3, 4 and 6, the program warned that the k-points may be too few for this response.", "electronic_dielectric_constant": 13.6, "static_dielectric_constant": 23.0, "mean_born_charges_e": {"Ge": 2.19, "Se": -1.89, "Te": -0.72}}, "run_times": ["r²SCAN+rVV10 relaxation, perturbation theory and Allen–Feldman sums in our DFT code, 3 runs (100 atoms): 2,643 to 3,617 s each on 16 vCPUs (AMD EPYC).", "r²SCAN+rVV10 relaxation, perturbation theory with a field and Allen–Feldman sums in our DFT code, 3 runs (100 atoms): 2,945 to 3,343 s each on 16 vCPUs (AMD EPYC)."]}